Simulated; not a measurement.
{"formula": "Pd3In2P", "space_group": "Cmcm", "property": "plasma frequency and Fermi velocity", "method": {"name": "r²SCAN", "program": "The DFT code and BoltzTraP2 26.3.1", "known_error": "In our tests on 28 metals, its plasma frequencies missed the measured ones by 13% in the median and were mostly too high, most of all in the magnets Fe and FeSn, at 1.7 and 2.6 times the measured."}, "notes": ["BoltzTraP2 interpolated the bands from 1128 irreducible k-points. The sums over the Fermi surface are at 300 K, without spin–orbit coupling. The plasma frequency is Drude's, unscreened. All electrons are taken to have one mean free path λ, which isn't calculated. Correlations that make electrons heavier are left out."], "values": {"plasma_frequency_eV": 4.57, "rms_fermi_velocity_1e5_m_per_s": 6.1, "resistivity_times_mean_free_path_1e-16_ohm_m2": 15.4, "lowest_plasma_frequency_eV": 4.16, "highest_plasma_frequency_eV": 4.78, "resistivity_times_mean_free_path_along_best_axis_1e-16_ohm_m2": 13.4, "resistivity_times_mean_free_path_along_worst_axis_1e-16_ohm_m2": 18.5}, "structure": {"cell": {"a": 11.715, "b": 6.268, "c": 5.857}, "sites": [["Pd", "4a", 0, 0, 0], ["Pd", "8e", 0.3762, 0, 0], ["In", "8g", 0.189, 0.1431, 0.25], ["P", "4c", 0, 0.6991, 0.25]], "relaxed_in": "r²SCAN", "starting_structure": "a calculated one, made by putting other elements into a structure from the Materials Project or the Crystallography Open Database and relaxing it with the learned potential PET-OMat"}, "ground_state": {"method": "r²SCAN", "program": "dft", "energy_above_hull_meV_per_atom": 23, "magnetic_order": "none"}, "notes_on_the_results": {"notes": ["The plasma frequency is 4.78 eV along b, 4.74 along c and 4.16 along a, with a root mean square of 4.57. On their own k-mesh, these sums have 0.38 states per eV and atom at the Fermi level.", "The resistivity times λ is 13.4 × 10⁻¹⁶ Ω m² along c, 15.2 along b and 18.5 along a, with a harmonic mean of 15.4.", "The remaining notes are on the crystal's structure and ground state.", "The crystal's relaxation began in space group Cmc2_1 with 12 atoms in the primitive cell, and ended within 0.03 Å of the higher symmetry of space group Cmcm."]}, "run_times": {"this_property": ["r²SCAN single point with band energies, 7 runs (12 atoms, 240 k-points): from 17 s (bands at 69 k-points) to 65 s (bands at 1,128 k-points) on 16 vCPUs (AMD EPYC), summing to 4.7 min.", "BoltzTraP2, band interpolation and Boltzmann transport, 4 runs (12 atoms, 6 bands): from 5 s (69 irreducible k-points) to 10 s (1,128 irreducible k-points) on 4 vCPUs (AMD EPYC), summing to 27 s.", "Together these used 76 vCPU-minutes."]}}